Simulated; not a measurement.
{"formula": "Ti5AlPb2", "space_group": "I4/mcm", "property": "magnetic ground state among collinear orders", "method": {"name": "r²SCAN", "program": "dft", "known_error": "On metals with no moment on V to Ni or in an f shell in our tests, it told rightly whether a magnet has a net moment or is an antiferromagnet in 4 of 7, gave moments to 7 of 18 that have no magnetic order, and made weak magnets' moments several times too large. Its competing phases and elements may have used one too. Put on one zero, their energies agreed within 0.13 meV per atom in nine of ten, but about one magnetic run in fifty ended in another state."}, "notes": ["The moments are spins alone, and a site's is that within a sphere whose radius is about 0.4 of its atom's shortest bond.", "A label such as Ti1 counts that element's sites, in the structure's order.", "The values with spin–orbit coupling rest on a further run, with no atom moved and the spins started along c. All the others leave it out.", "r²SCAN can give a metal moments that are too large, or that the real one lacks, and can choose the wrong order."], "caution": "Some of these results are doubtful; see the notes after them.", "structure": {"cell": {"a": 10.751, "c": 5.168}, "sites": [["Ti", "4b", 0, 0.5, 0.25], ["Ti", "16k", 0.0731, 0.2143, 0], ["Al", "4a", 0, 0, 0.25], ["Pb", "8h", 0.165, 0.665, 0]], "relaxed_in": "r²SCAN", "starting_structure": "a calculated one from the Materials Cloud three-dimensional crystals database, as copied in the data set Massive Atomic Diversity"}, "values": {"magnetic_order": "antiferromagnetic", "kind_of_order_is_decided_in_this_method": false, "net_moment_μB_per_formula_unit": 0.0, "site_moments_μB": {"Ti1": [0.06, -0.06], "Ti2": [0.66, -0.66]}, "with_spin_orbit": {"sizes_of_spin_moments_μB": {"Ti": {"from": 0.11, "to": 0.67}}}, "without_it_on_the_same_k_points": {"sizes_of_spin_moments_μB": {"Ti": {"from": 0.11, "to": 0.66}}}, "list_of_orders": [{"order": "the ground state's order (spins opposed in none of the Ti2–Ti2 pairs at 3.22 Å, all at 3.36 Å and all at 4.65 Å)", "energy_meV_per_magnetic_atom": -3.6}, {"order": "parallel spins", "energy_meV_per_magnetic_atom": 0}, {"order": "spins opposed in half of the Ti2–Ti2 pairs at 3.22 Å, half at 3.36 Å and half at 4.65 Å", "energy_meV_per_magnetic_atom": 2.8}, {"order": "spins opposed in all of the Ti2–Ti2 pairs at 3.22 Å, none at 3.36 Å and all at 4.65 Å (0.5 μB on only 4/5 of the Ti)", "energy_meV_per_magnetic_atom": 6.2}]}, "ground_state": {"method": "r²SCAN", "program": "dft", "energy_above_hull_meV_per_atom": 0}, "notes_on_the_results": {"notes": ["By their coarse meshes of k-points, the list's energies can be several meV off.", "The magnetic order is undecided, since the lowest states are too close to rank with confidence. One of them has a net moment of 2.7 μB per formula unit, and the values are for another. Spins are parallel out to 3.23 Å, and opposed in all of the Ti2–Ti2 pairs at 3.36 Å and in all at 3.44 Å.", "This is the lowest state found from 34 collinear starts. The list's distances and energies, per magnetic atom, are from rougher runs with fewer k-points, on the structure relaxed from parallel spins. With the two compared states relaxed and with the full k-points, this state lies 3.6 meV per magnetic atom below parallel spins. The list leaves out further states, from +6.7 up. The atoms that count as magnetic here are 4/5 of the Ti."]}}